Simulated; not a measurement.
{"formula": "ScRh2Ge", "space_group": "I4/mmm", "property": "surface energy and work function", "of": {"face": "(1 0 1)", "terminations": ["Sc, with Rh at 0.89 Å beneath it as cut", "Rh, with Ge at 0.89 Å beneath it as cut"]}, "method": {"name": "r²SCAN on a slab", "program": "dft", "known_error": "In our r²SCAN tests, work functions were 0.2 eV too low on average and up to 0.7 (37 faces of 16 crystals), and five elements' mean surface energies within 21% of measurement; compounds' are untested."}, "notes": ["The surface stress is rough: in our test on one face of a metal, it went from 0.8 to 1.9 N/m with the mesh and the thickness.", "The cut breaks 23.9 Sc–Rh (2.70 Å), 12.0 Rh–Ge (2.70 Å), 12.0 Rh–Rh (2.95 Å) and 12.0 Sc–Ge (2.95 Å) bonds per nm², for the two new faces together.", "The slab's two sides differ, so its energy and stress are their means, and any pair of numbers is in the order of the terminations.", "The slab is bare and stoichiometric. A learned potential (PET-OMat) chose its cut and starting positions, from which r²SCAN relaxed it, with its middle held. A reconstruction may have been missed, and no other thickness was tried."], "caution": "The crystal's structure or ground state is in some doubt; see the notes after the results.", "values": {"mean_surface_energy_J_per_m2": 1.84, "work_function_eV": [2.73, 4.51], "mean_tensile_surface_stress_averaged_over_directions_N_per_m": 3.3, "outer_atoms_move_out_from_slab_middle_A": [{"Sc": -0.02}, {"Rh": -0.3}]}, "structure": {"cell": {"a": 4.169, "c": 6.845}, "sites": [["Sc", "2a", 0, 0, 0], ["Rh", "4d", 0, 0.5, 0.25], ["Ge", "2b", 0, 0, 0.5]], "relaxed_in": "r²SCAN", "starting_structure": "a calculated one from the Alexandria database", "slab": {"atoms": 16, "thickness_A": 14.2, "surface_cell": {"a": 4.17, "b": 4.52, "gamma": 117.5}}}, "ground_state": {"method": "r²SCAN", "program": "dft", "energy_above_hull_meV_per_atom": 19, "magnetic_order": "none"}, "notes_on_the_results": {"notes": ["Another cut of this face gives 1.87 J/m².", "Another cut of this face gives 1.93 J/m².", "The remaining notes are on the crystal's structure and ground state.", "Learned potentials relaxed some other structures of this formula and put them higher, and DFT didn't calculate them, so one may still be lower."]}, "run_times": {"this_property": ["The learned potential PET-OMat, first guess at the structure, which DFT may not use (4 atoms): 9 s on 4 vCPUs (AMD EPYC).", "The learned potential PET-OMat, screening and relaxations of candidate slabs, 3 runs (at most 112 atoms): from 27 s (1 face) to 2.0 min (13 faces) on 16 vCPUs (AMD EPYC), summing to 2.9 min.", "r²SCAN relaxation in a fixed cell, 7 runs (cell with vacuum): from 25 s (20 atoms, 81 k-points, 5 steps) to 63 s (40 atoms, 49 k-points, 4 steps) on 16 vCPUs (Intel Xeon), summing to 5.5 min.", "r²SCAN single point, 10 runs: from 31 s (20 atoms, 169 k-points, cell with vacuum) to 93 s (40 atoms, 100 k-points, cell with vacuum) on 16 vCPUs (Intel Xeon), summing to 10 min.", "r²SCAN single point, 3 runs (4 atoms): from 38 s to 66 s (both of those: 3,211 k-points) on 4 vCPUs (Intel Xeon), summing to 2.5 min.", "Together these used 5.2 vCPU-hours.", "These runs were for 7 cuts of its faces together."]}}